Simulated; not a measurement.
{"property": "capture of carriers at a defect's level", "host": "zinc-blende GaAs", "formula": "GaAs", "space_group": "F-43m", "defect": "Ga on a site of As next to an interstitial H", "symbol": "Ga_As–H_i", "level": "(0/-1)", "series": ["Capture at the levels of Ga_As–H_i in zinc-blende GaAs", "Capture at the (0/-1) level of Ga_As in zinc-blende GaAs, alone and with a neighbouring defect", "Capture at the (0/-1) level of H_i in zinc-blende GaAs, alone and with a neighbouring defect"], "method": "Every value is calculated by DFT, and not measured, in our plane-wave PAW DFT code. Each is under its method's name: the screened hybrid HSE06; DD-r²SCAN, which is r²SCAN with a share of 1/ε∞ = 0.086 of unscreened exact exchange; the middle-range hybrid HISS; or plain r²SCAN, whose gap is too narrow. The cell has 216 sites, on r²SCAN's lattice, with one mean-value k-point and smooth cutoffs centred on 480 eV (HSE06 and HISS) and 510 eV (DD-r²SCAN and r²SCAN). The defect's runs and the band edges take large frozen cores for As. Each charge's start came from a search of many sites, shapes and spins in r²SCAN and HSE06, on an earlier build. HSE06 relaxed those starts. To find two states that a downhill path joins, one charge's structure is then given the other charge and relaxed. Each method relaxed both states at those spins, and followed each along the line through the minima, with closed shells kept unpolarised. Lower electronic states were searched for at both minima's structures, and not at the other points. The points take a looser SCF tolerance than the default, which moved a test's energy by under 0.2 meV. Where the carrier leaves its orbital on the defect, the difference of the two curves is extended as a straight line. Levels have Kumagai and Oba's correction (Phys. Rev. B 89, 195205), and count from that method's own band edges. The ions beyond the cell are added, as a second vibration that a point charge displaces, to the relaxation energies, Huang–Rhys factors, light, barriers and cross-sections. Cross-sections follow Alkauskas, Yan and Van de Walle (Phys. Rev. B 90, 075202), on each method's anharmonic curves. All take HSE06's electron–phonon coupling with the bands within 26 meV of the edge, uncorrected for the cell's charge, and a point charge's Sommerfeld factor at HSE06's harmonic mean mass. That analysis is by our own code. There is no spin–orbit coupling, dispersion term, vibrational entropy or narrowing of the gap by vibrations.", "lab_check": {"result": "This kind missed most of the marks that were set before it was compared with measurements. Only its levels passed. The figures are HSE06's, mostly for Si, Ge and GaN, and no gate oxide or silicon nitride was checked.", "levels": "Passed in HSE06 and DD-r²SCAN, and missed in the other two. 55 of 57 were found, and missed by 0.13 eV on average (10% of the gap), and by up to 0.67. DD-r²SCAN's missed by 0.13, HISS's by 0.18 and r²SCAN's by 0.28. Differences within a host missed by 0.14 eV, which is 90% of their mean size, though those over 0.2 eV had the right sign in 93% of pairs. The only three in oxides (Ga₂O₃ and ZnO) were all about 0.4 eV too shallow (34 to 71% of their depth). HSE06's gaps of GaN and AlN are 8% too narrow, and the other hybrids' 5 to 16% too wide. Oxides' gaps may be further off.", "relaxation_energies": "Missed. 20 were too large by 0.17 eV on average (53% of the measured mean), as an offset and not a factor, and the other hybrids' were larger still. In GaN about 0.07 eV of that comes from how the measured ones are defined. Changes within a host were good to 28%, and those over 0.1 eV had the right sign in 96% of pairs. Ten phonon energies were 37% too low, largely as they leave out the ions beyond the cell.", "light": "Missed. All 16 energies were too low, by 0.45 eV on average (17%; DD-r²SCAN's missed by 12% and HISS's by 11%) and by up to 1.3 in ZnO, though changes over 0.2 eV within a host all had the right sign. Ten widths in GaN were within 11% on average, but their order was unreliable.", "cross_sections": "Missed badly. 30 of 44 got a value. The 16 that release under three times their relaxation energy were off by a median factor of 10, and by up to 10⁵. The other 14 were off by a median factor of about 6,000, and by up to 10¹⁰ or more, nearly all too low, as were all 7 at attractive centres.", "barriers": "Missed. The cross-sections' own had a value for only 11, which missed by 0.02 eV on average, or as much as their size. Of the 16 classical barriers on the curves, 8 were under 0.1 eV, and the rest were 0.12 to 2.3 eV. So a high barrier or a small cross-section here doesn't show that the real capture is slow."}, "known_error": "A random sample, of 69 levels of 25 defects, was repeated in HSE06 in a cell about twice as large, at one k-point. In gaps over 2 eV the levels moved by 0.3% of the gap on average, the relaxation energies by 1.5% of their mean and the barriers by 5% of theirs. In narrower gaps those were 1.3%, 7% and 27%, the last mostly in a few cases. Cross-sections typically moved under twofold, but at worst by over 10⁵ (in Ge). By the later, fuller set of those repeats, about one in nine distances between the minima, and one in seven Huang–Rhys factors, moved by 10% or more. Searching 26 crossings in all coordinates changed their barriers by about 20% of their mean, and lowered 5 by over 0.1 eV. In a small cell, VASP's HSE06 repeated 172 sums of the two relaxation energies to 0.3% of their mean in the wider gaps, and to 0.5% in the narrower. In one more it ended in another electronic state, and was 55% higher. A barrier that rests on an extended curve is rough. Searching 61 defects again, with three times the random moves, found a lower state at 7 of their 183 stable charges (4%).", "definitions": "Q is the mass-weighted distance along the straight line from the higher charge's minimum (x = 0) to the lower's (x = 1). A charge's relaxation energy is its energy at the other's structure above its own minimum. Its phonon energy is from the cell's curvature along Q about that minimum, and its Huang–Rhys factor counts the phonons in its relaxation. A barrier on the curves is the least classical energy at which the two states meet, with the carrier at its band's edge. Tunnelling or a crossing off the line can make a real activation energy far lower, and a repulsive centre's field adds to it. Marcus's is (released − λ)²/4λ, for the mean relaxation energy λ, where the two are within twofold. A capture is inverted if it releases more than the final charge's relaxation energy. Light's energies are vertical ones, between the level and that band's edge. They're given where they lie in the gap and both charges keep the carrier on the defect, and don't show that it glows. A width is at half height, for a Gaussian. It takes one vibration along the line for all those in the cell, and so is narrower than they would give wherever soft and stiff ones both take part. A cross-section is for direct capture by many phonons alone, into one final structure, and is the coefficient over √(3kT/m), with the density-of-states mass. It leaves out capture through excited or hydrogen-like states, other vibrations, Auger capture and light, so a real one can be far larger. The carrier is taken to be in its band, though many oxides trap holes by themselves. A host's atom between the sites, with an empty site beside it, has sometimes just swung aside by about 1 Å, with its bonds whole. A small v is a vacancy.", "notes_with_values_in_HSE06_unless_they_name_another_method": ["Some of these results are doubtful; see the notes after them."], "band_gap_eV": {"HSE06": 1.35, "DD-r²SCAN": 1.35, "HISS": 1.72, "r²SCAN": 0.96}, "level_above_valence_band_eV": {"HSE06": 0.46, "DD-r²SCAN": 0.46, "HISS": 0.58, "r²SCAN": 0.3}, "distance_between_the_minima_u½Å": {"HSE06": 2.4, "DD-r²SCAN": 2.25, "HISS": 2.36, "r²SCAN": 2.07}, "longest_move_of_an_atom_Å": {"HSE06": 0.12, "DD-r²SCAN": 0.11, "HISS": 0.14, "r²SCAN": 0.1}, "part_of_each_relaxation_energy_from_ions_beyond_the_cell_eV": 0.01, "states": [{"charge": 0, "net_spin_μB": 1, "structure_in_HSE06": "One Ga lies 0.30 Å from a 4-fold site of As, with 1 H at 1.68 Å and 4 Ga at 2.38 to 3.04 Å. One H lies between the sites, with 2 Ga at 1.65 to 1.68 Å. Those two atoms are 1.68 Å apart.", "relaxation_is_a_rough_one_from_an_extended_curve_in": "r²SCAN", "relaxation_energy_eV": {"HSE06": 0.19, "DD-r²SCAN": 0.17, "HISS": 0.24, "r²SCAN": 0.13}, "phonon_energy_meV": {"HSE06": 16, "DD-r²SCAN": 16, "HISS": 18, "r²SCAN": 15}, "Huang_Rhys_factor": {"HSE06": 12.0, "DD-r²SCAN": 9.9, "HISS": 13.0, "r²SCAN": 8.0}}, {"charge": -1, "net_spin_μB": 0, "structure_in_HSE06": "One Ga lies on a 4-fold site of As, with 1 H at 1.67 Å and 4 Ga at 2.37 to 3.00 Å. One H lies between the sites, with 2 Ga at 1.62 to 1.67 Å. Those two atoms are 1.67 Å apart.", "relaxation_energy_eV": {"HSE06": 0.26, "DD-r²SCAN": 0.24, "HISS": 0.32, "r²SCAN": 0.18}, "phonon_energy_meV": {"HSE06": 20, "DD-r²SCAN": 20, "HISS": 23, "r²SCAN": 19}, "Huang_Rhys_factor": {"HSE06": 13.0, "DD-r²SCAN": 12.0, "HISS": 14.0, "r²SCAN": 9.4}}], "electron_capture": {"reaction": "Ga_As–H_i(0) + e⁻ → Ga_As–H_i(-1)", "centre": "neutral", "energy_released_eV": {"HSE06": 0.89, "DD-r²SCAN": 0.89, "HISS": 1.14, "r²SCAN": 0.66}, "barrier_on_the_curves_eV": {"HSE06": 0.28, "DD-r²SCAN": 0.32, "HISS": 0.43, "r²SCAN": 0.21}, "Marcus's_barrier_eV": {"HSE06": 0.48, "DD-r²SCAN": 0.56, "HISS": 0.65, "r²SCAN": 0.41}, "emitted_light_eV": {"HSE06": 0.62, "DD-r²SCAN": 0.64, "HISS": 0.82, "r²SCAN": 0.48}, "its_width_at_0_K_eV": {"HSE06": 0.17, "DD-r²SCAN": 0.17, "HISS": 0.2, "r²SCAN": 0.15}, "absorbed_light_that_frees_the_carrier_eV": {"HSE06": 1.08, "DD-r²SCAN": 1.05, "HISS": 1.39}, "doubts_on_the_cross_section": "In HSE06 the capture releases over three times its relaxation energy, where one vibration gives far too little, and other routes usually take over. The coupling along the line is very weak, as it is where symmetry forbids it, so other vibrations, or a band just past the edge, may carry the capture. The coupling is that of one of several orbitals of nearly the same energy, so the carrier's own may differ. With the coupling at Ga_As–H_i(0) instead, HSE06 gives under 1e-24 cm².", "direct_multiphonon_cross_section_at_300_K_cm²": {"HSE06": 1.8e-23, "DD-r²SCAN": 6.3e-24, "HISS": "under 1e-24", "r²SCAN": 2e-22}, "in_HSE06": {"coupling_eV_per_u½Å": 0.0001, "coupling_taken_at": "Ga_As–H_i(-1)", "Sommerfeld_factor_at_300_K": 1.0, "coefficient_at_300_K_cm³_per_s": 8.7e-16, "cross_section_cm²": {"150 K": "under 1e-24", "450 K": 2.4e-22}, "its_activation_energy_near_300_K_eV": 0.19}}, "hole_capture": {"reaction": "Ga_As–H_i(-1) + h⁺ → Ga_As–H_i(0)", "centre": "attractive", "energy_released_eV": {"HSE06": 0.46, "DD-r²SCAN": 0.46, "HISS": 0.58, "r²SCAN": 0.3}, "barrier_rests_on_an_extended_curve_in": "HSE06, DD-r²SCAN, HISS and r²SCAN", "barrier_on_the_curves_eV": {"HSE06": 0.15, "DD-r²SCAN": 0.22, "HISS": 0.19, "r²SCAN": 0.07}, "Marcus's_barrier_eV": {"HSE06": 0.06, "DD-r²SCAN": 0.08, "HISS": 0.08, "r²SCAN": 0.03}, "emitted_light_eV": {"HSE06": 0.27, "DD-r²SCAN": 0.29, "HISS": 0.33}, "its_width_at_0_K_eV": {"HSE06": 0.12, "DD-r²SCAN": 0.11, "HISS": 0.15}, "absorbed_light_that_frees_the_carrier_eV": {"HSE06": 0.73, "DD-r²SCAN": 0.7, "HISS": 0.9, "r²SCAN": 0.48}, "doubts_on_the_cross_section": "An attractive centre often captures much faster through its hydrogen-like states.", "direct_multiphonon_cross_section_at_300_K_cm²": {"HSE06": 6.3e-15, "DD-r²SCAN": 1.3e-15, "HISS": 2.1e-15, "r²SCAN": 5.8e-14}, "its_range_among_the_hybrids_in_decades": 0.7, "in_HSE06": {"coupling_eV_per_u½Å": 0.03, "coupling_taken_at": "Ga_As–H_i(0)", "Sommerfeld_factor_at_300_K": 4.5, "coefficient_at_300_K_cm³_per_s": 9.7e-08, "cross_section_cm²": {"150 K": 1.8e-15, "450 K": 1.3e-14}, "its_activation_energy_near_300_K_eV": 0.05}}, "agreement_between_methods": {"the_level_lies": {"in the gap's lower half": "HSE06, DD-r²SCAN, HISS and r²SCAN"}, "the_lower_barrier_on_the_curves_is": {"the hole's": "HSE06, DD-r²SCAN, HISS and r²SCAN"}, "the_electron's_capture_is": {"inverted": "HSE06, DD-r²SCAN, HISS and r²SCAN"}, "the_hole's_capture_is": {"inverted": "HSE06, DD-r²SCAN, HISS and r²SCAN"}, "range_of_λ_among_the_hybrids_as_percent_of_its_mean": 33}, "atoms_in_HSE06": {"orbital_that_takes_the_carrier": "By Löwdin's projections at x = 0.5 and one k-point, which can make like atoms differ, it has 22% on Ga1 (mostly p), 18% on Ga5 (mostly p) and 5% on As5 (mostly p), and 11% on the half of the atoms that is furthest from the defect.", "bonds_and_near_distances_that_change_most_Å_from_0_to_-1": ["Ga5–Ga1 2.573 → 2.388", "Ga8–As5 2.460 → 2.422", "Ga5–As4 2.443 → 2.478", "As3–Ga6 2.469 → 2.435", "As4–Ga7 2.463 → 2.435", "Ga4–Ga1 2.396 → 2.368"], "columns": "atom | place at x = 0, in Å from the defect's middle | move to x = 1, in Å | moments at x = 0 and 1, in μB | Bader charges likewise", "nearest_atoms": ["H1 | 0.29 0.28 -0.74 | 0.00 0.00 -0.02 | 0.01 0.00 | -0.46 -0.45", "Ga1 | -0.29 -0.28 0.74 | -0.04 -0.02 -0.05 | 0.22 0.00 | 0.18 0.16", "Ga2 | 1.40 1.42 -1.14 | -0.01 0.00 0.06 | 0.02 0.00 | 0.87 0.87", "Ga3 | 1.30 -1.62 1.90 | -0.01 0.08 -0.01 | 0.02 0.00 | 0.57 0.55", "Ga4 | -1.67 1.31 1.89 | 0.10 0.01 0.01 | 0.04 0.00 | 0.57 0.55", "Ga5 | -1.69 -1.64 -0.94 | 0.07 0.04 0.09 | 0.20 0.00 | 0.62 0.55", "As1 | 2.76 -0.14 -2.40 | -0.02 0.01 0.01 | 0.00 0.00 | -0.81 -0.82", "As2 | -0.17 2.77 -2.40 | 0.00 -0.01 0.01 | 0.00 0.00 | -0.81 -0.82", "As3 | -0.15 -2.96 -2.32 | -0.04 -0.02 -0.02 | 0.05 0.00 | -0.80 -0.81", "As4 | -3.00 -0.12 -2.33 | 0.00 -0.05 0.00 | 0.04 0.00 | -0.81 -0.81", "As5 | -3.04 -3.01 0.54 | -0.03 -0.03 -0.05 | 0.06 0.00 | -0.80 -0.82", "Ga6 | -1.57 -4.38 -3.75 | 0.01 -0.01 -0.01 | 0.02 0.00 | 0.81 0.81", "Ga7 | -4.42 -1.55 -3.76 | 0.00 0.01 0.00 | 0.01 0.00 | 0.81 0.81", "Ga8 | -4.44 -4.41 -0.91 | -0.02 -0.02 0.00 | 0.02 0.00 | 0.81 0.81"]}, "curves_in_HSE06": {"columns": "x | Q in u½Å | the cell's energy in eV above its own minimum, of Ga_As–H_i(0) | of Ga_As–H_i(-1). Brackets mark a point that the curve leaves out, as one charge's electrons are changing their state there or before it, and a dash one that wasn't obtained.", "points": ["-4.10 | -9.85 | 2.510 | (4.002)", "-2.92 | -7.02 | 1.378 | (2.861)", "-1.87 | -4.48 | 0.586 | 1.703", "-0.88 | -2.12 | 0.136 | 0.805", "0.00 | 0.00 | 0.000 | 0.248", "0.25 | 0.60 | 0.011 | 0.143", "0.50 | 1.20 | 0.045 | 0.065", "0.75 | 1.80 | 0.101 | 0.017", "1.00 | 2.40 | 0.179 | 0.000", "1.73 | 4.15 | (0.499) | 0.159", "2.39 | 5.73 | – | 0.634", "3.00 | 7.20 | – | 1.438", "3.59 | 8.62 | – | 2.647"]}, "host_crystal": {"primitive_cell_Å": ["2.8340 -2.8341 0.0000", "-2.8340 0.0000 -2.8340", "2.8340 2.8341 0.0000"], "supercell_matrix": [[3, 6, 3], [3, 0, 3], [3, 0, -3]], "nearest_image_Å": 17, "means_over_directions_in_r²SCAN": {"optical_permittivity": 11.67, "static_permittivity": 13.6, "mean_longitudinal_optical_phonon_meV": 36}, "masses_of_one_band_and_valley_in_HSE06": {"electron": {"density_of_states": 0.061, "harmonic_mean": 0.061}, "hole": {"density_of_states": 0.58, "harmonic_mean": 0.13}}}, "notes_on_the_results": {"notes_with_values_in_HSE06_unless_they_name_another_method": ["In this host bonds that should be equal can come out slightly unequal. "]}, "run_times": ["HSE06 relaxation and search for lower electronic states in our DFT code, 3 runs (217 atoms): 43 to 57 s each on one H100.", "HSE06 in our DFT code: both charges' relaxations, the points of both curves, and the searches for lower electronic states (217 atoms): 420 s on one H100.", "HSE06 relaxation of the perfect supercell, and band edges in the primitive cell, in our DFT code (216 atoms): 14 s on one H200.", "HSE06 electron–phonon couplings with the band edges in our DFT code (217 atoms): 537 s on one H100.", "DD-r²SCAN in our DFT code: both charges' relaxations, the points of both curves, and the searches for lower electronic states (217 atoms): 507 s on one H100.", "DD-r²SCAN relaxation of the perfect supercell, and band edges in the primitive cell, in our DFT code (216 atoms): 17 s on one H100.", "HISS in our DFT code: both charges' relaxations, the points of both curves, and the searches for lower electronic states (217 atoms): 540 s on one H100.", "HISS relaxation of the perfect supercell, and band edges in the primitive cell, in our DFT code (216 atoms): 37 s on one H100.", "r²SCAN in our DFT code: both charges' relaxations, the points of both curves, and the searches for lower electronic states (217 atoms): 3,145 s on 32 vCPUs (AMD EPYC 9755).", "r²SCAN relaxation of the perfect supercell, and band edges in the primitive cell, in our DFT code (216 atoms): 69 s on 32 vCPUs (AMD EPYC 9755)."]}